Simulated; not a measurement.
{"formula": "TlSbS2", "space_group": "P-1", "property": "relaxed structure and ground state", "method": {"name": "vdW-DF-cx", "program": "VASP 6.6.1", "in_general": "The crystal is relaxed with density functional theory in VASP, a plane-wave PAW code, using vdW-DF-cx, a nonlocal van der Waals functional, with spin. DFT starts from a learned potential's guess (PET-MAD or PET-OMat) where that lies near the starting structure, and from the starting structure too where the guess goes far. A few collinear magnetic orders are tried wherever a moment survives, and the relaxation keeps the starting symmetry unless such an order lowers it. All this is at 0 K, for perfectly ordered crystals, without zero-point energy, spin–orbit coupling or a Hubbard U. VASP gives the energies, forces and stresses, and our own optimiser moves the atoms and the cell, with the stress corrected for the finite cutoff.", "caveats": ["Spin–orbit coupling, which is left out, may narrow this gap. In our tests on 202 insulators with thallium, pooled over methods from PBE and r²SCAN to hybrids and G₀W₀, it took 0.15 eV off the gap in the median, and up to 1.0."]}, "structure": {"cell": {"a": 6.075, "b": 6.283, "c": 11.739, "alpha": 102.31, "beta": 97.55, "gamma": 104.7}, "sites": [["Tl", "2i", 0.061, 0.3026, 0.1635], ["Tl", "2i", 0.3966, 0.7181, 0.5811], ["Sb", "2i", 0.1042, 0.2259, 0.6582], ["Sb", "2i", 0.4507, 0.7811, 0.0897], ["S", "2i", 0.0851, 0.183, 0.4055], ["S", "2i", 0.1379, 0.2289, 0.8848], ["S", "2i", 0.4824, 0.8051, 0.8594], ["S", "2i", 0.4818, 0.7741, 0.3241]], "relaxed_in": "vdW-DF-cx", "starting_structure": "a measured one from the Crystallography Open Database", "before_relaxation": {"space_group": "P-1", "cell": {"a": 6.123, "b": 6.293, "c": 11.838, "alpha": 101.34, "beta": 98.39, "gamma": 103.21}, "sites": [["Tl", "2i", 0.0616, 0.3084, 0.1619], ["Tl", "2i", 0.3944, 0.7154, 0.582], ["Sb", "2i", 0.0961, 0.2163, 0.6583], ["Sb", "2i", 0.4641, 0.7844, 0.093], ["S", "2i", 0.088, 0.18, 0.4044], ["S", "2i", 0.132, 0.221, 0.8806], ["S", "2i", 0.485, 0.811, 0.8603], ["S", "2i", 0.499, 0.778, 0.3231]]}}, "values": {"volume_Å3_per_atom": 25.95, "density_g_per_cm3": 6.24, "formation_energy_eV_per_atom": -0.362, "band_gap_eV": 1.04, "least_direct_gap_eV": 1.05, "magnetic_order": "none"}, "measured": ["Measured at an unlisted temperature: a = 6.123 Å, b = 6.293 Å, c = 11.838 Å, α = 101.34°, β = 98.39° and γ = 103.21° (Rey et al., Acta Crystallographica C, 1983; COD 9007704). The relaxed volume is 2.7% smaller. In the measured cell, the relaxed fractional coordinates put every atom within 0.11 Å of its measured place."], "notes_on_the_results": {"notes": ["Relaxed TlSbS₂: space group P-1, 16 atoms in the primitive cell, 25.95 Å³ per atom, 6.24 g/cm³", "Neighbours: Tl1 has 7 S at 3.05 to 3.58 Å and 2 Sb at 3.66 and 3.69 Å. Tl2 has 6 S at 3.01 to 3.45 Å, 1 Sb at 3.52 Å and 1 Tl at 3.59 Å [1 more S at 3.71 Å]. Sb1 has 4 S at 2.44 to 2.91 Å and 2 Tl at 3.52 and 3.69 Å [SbS₄, all to one side, with angles of 84 to 174°]. Sb2 has 4 S at 2.45 to 2.77 Å and 1 Tl at 3.66 Å [SbS₄, all to one side, with angles of 86 to 172°]. S1 has 2 Sb at 2.44 and 2.91 Å and 4 Tl at 3.03 to 3.45 Å. S2 and S4 have 2 Sb at 2.50 to 2.74 Å and 3 Tl at 3.01 to 3.58 Å. S3 has 2 Sb at 2.45 and 2.77 Å (93° apart) and 3 Tl (1 at 3.05, 1 at 3.14 and 1 at 3.16 Å). The shortest Sb–Sb distance is 3.75 Å.", "DFT ends in this structure both from the starting structure and from a learned potential's guess.", "Formation energy: −0.362 eV per atom, from hcp Tl (space group P6_3/mmc), rhombohedral Sb (space group R-3m) and orthorhombic S₈ (space group Fddd).", "Magnetism: no moments survive from a start with parallel spins.", "Band gap (vdW-DF-cx): 1.04 eV, indirect, from a point near k = (−0.43, 0.14, 0.11) to a point near k = (−0.46, 0.05, 0.16). At their nearest, the two edges' k-points lie 0.10 Å⁻¹ apart. The least direct gap is 1.05 eV, at a point near k = (−0.45, 0.1, 0.14). Spin–orbit coupling, which is left out, may narrow this gap. In our tests on 202 insulators with thallium, pooled over methods from PBE and r²SCAN to hybrids and G₀W₀, it took 0.15 eV off the gap in the median, and up to 1.0. Here k is in the reciprocal axes of the conventional cell."]}, "run_times": {"this_calculation": ["VASP, vdW-DF-cx single point, 2 runs (16 atoms, 18 k-points, spin-polarised, light settings): 3.1 to 3.4 min each on 32 vCPUs (AMD EPYC).", "The learned potential PET-OMat, finite-difference Hessian to precondition DFT's relaxation, 4 runs (16 atoms): 11 to 12 s each on 4 vCPUs (AMD EPYC), summing to 45 s.", "VASP, vdW-DF-cx relaxation, 4 runs (16 atoms): from 3.0 min (8 k-points, 5 steps) to 11 min (18 k-points, 9 steps) on 32 vCPUs, summing to 30 min.", "VASP, vdW-DF-cx single point with band energies (16 atoms, 24 k-points, bands at 284 k-points): 17 min on 32 vCPUs (Intel Xeon).", "Together these used 29 vCPU-hours."]}}